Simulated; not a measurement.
{"formula": "MgRhP", "space_group": "Pnma", "property": "relaxed structure and formation energy", "method": {"name": "r²SCAN", "program": "dft", "known_error": "On compounds other than oxides and halides in our tests, it missed measured formation enthalpies by 0.06 eV per atom and volumes by 1.6% on average. Its competing phases and elements may have used any of our builds. Put on one zero, their energies agreed within 0.13 meV per atom in nine of ten, but about one magnetic run in fifty ended in another state."}, "notes": ["A learned potential took the relaxation's first steps, and DFT finished it. No distortion of lower symmetry was looked for, except any that an order of spins or orbitals brings, so the crystal may be unstable against one.", "The hull is built from a list of measured and predicted phases of these elements, in the same method. Most of those were relaxed by a learned potential and then loosely by DFT, which in a few left the potential's cell as it was.", "In our tests the cohesive energies of 22 transition metals missed by 0.4 eV per atom on average, and a compound carries its elements' errors in proportion.", "The states at the Fermi level are averaged over about 0.1 eV.", "The formation energy is relative to hcp Mg, fcc Rh and black P (measured enthalpies usually start from red P or else from white P, which lies higher)."], "structure": {"cell": {"a": 6.379, "b": 3.892, "c": 7.123}, "sites": [["Mg", "4c", 0.0189, 0.25, 0.1751], ["Rh", "4c", 0.1535, 0.25, 0.5622], ["P", "4c", 0.2849, 0.25, 0.8758]], "relaxed_in": "r²SCAN", "before_relaxation": {"source": "a calculated one from the Open Quantum Materials Database", "space_group": "Pnma", "cell": {"a": 6.409, "b": 3.92, "c": 7.178}, "sites": [["Mg", "4c", 0.0197, 0.25, 0.175], ["Rh", "4c", 0.1539, 0.25, 0.5618], ["P", "4c", 0.2837, 0.25, 0.8756]]}}, "values": {"formation_energy_eV_per_atom": -0.802, "energy_above_hull_meV_per_atom": 31, "cohesive_energy_eV_per_atom": 4.31, "band_gap_eV": 0.0, "states_at_fermi_level_per_eV_per_atom": 0.38, "unenhanced_sommerfeld_coefficient_mJ_per_K2_per_mol_of_atoms": 0.89, "density_g_per_cm3": 5.94, "volume_Å3_per_atom": 14.74, "magnetic_order": "none", "dimensions_of_bonding": 3, "is_polar": false, "nearest_neighbours_Å": {"Rh–P": 2.39, "Mg–P": 2.72}, "neighbours": {"Mg": "5 P (3 at 2.72 and 2 at 2.77 Å) and 6 Rh at 2.88 to 2.97 Å", "Rh": "4 P at 2.39 Å, 6 Mg at 2.88 to 2.97 Å and 2 Rh at 2.90 Å [RhP₄ tetrahedron, angles 100 to 118°]", "P": "4 Rh at 2.39 Å and 5 Mg (3 at 2.72 and 2 at 2.77 Å)"}, "shortest_distances_of_other_pairs_Å": {"Mg–Mg": 3.17}, "lowest_mixture_of_other_formulas": [{"formula": "Mg4Rh7P6", "space_group": "Im-3m", "share_of_atoms": 0.515, "formation_energy_eV_per_atom": -0.845, "structure_is_from": "the Materials Project"}, {"formula": "Mg4Rh4P3", "space_group": "C2/c", "share_of_atoms": 0.333, "formation_energy_eV_per_atom": -0.817, "structure_is_from": "our own calculations"}, {"formula": "Mg3P2", "space_group": "Ia-3", "share_of_atoms": 0.151, "formation_energy_eV_per_atom": -0.824, "structure_is_from": "the Materials Project"}], "energy_above_that_mixture_meV_per_atom": 31}, "notes_on_the_results": {"notes": ["Through its 5 P, Mg shares edges with 6 Mg and 6 Rh, and corners with 8 Mg (Mg–P–Mg 134 to 139°) and 8 Rh. Through its 4 P, Rh shares edges with 6 Mg and 2 Rh, and corners with 8 Mg and 8 Rh (Rh–P–Rh 109 to 125°).", "Another structure of this formula, one from Alexandria in space group P-62m, lies 5 meV per atom below the crystal, which counts as a tie, and has nearly the same volume.", "The relaxed crystal is itself among the listed phases, one from OQMD.", "No lower state came from starting with parallel spins."]}, "run_times": {"relaxation_and_ground_state": ["The learned potential PET-MAD, first guess at the structure, which DFT may not use (12 atoms): 8 s on 4 vCPUs (AMD EPYC).", "r²SCAN single point, 4 runs (12 atoms): from 13 s (54 k-points, spin-polarised) to 41 s (200 k-points, spin-polarised, light settings) on 4 vCPUs (Intel Xeon), summing to 1.9 min.", "r²SCAN single point (12 atoms, 540 k-points): 7 s on 16 vCPUs (AMD EPYC).", "r²SCAN relaxation (12 atoms, 224 k-points, 6 steps): 11 s on 16 vCPUs (AMD EPYC).", "r²SCAN single point with band energies (12 atoms, 240 k-points, bands at 238 k-points): 8 s on 16 vCPUs (AMD EPYC).", "Together these used 15 vCPU-minutes."]}}